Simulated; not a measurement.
{"formula": "Ni3Sb", "space_group": "Pmmn", "property": "relaxed structure and formation energy", "method": {"name": "r²SCAN", "program": "dft", "known_error": "On compounds other than oxides and halides in our tests, it missed measured formation enthalpies by 0.06 eV per atom and volumes by 1.6% on average. Its competing phases and elements may have used one too. Put on one zero, their energies agreed within 0.13 meV per atom in nine of ten, but about one magnetic run in fifty ended in another state."}, "notes": ["A learned potential took the relaxation's first steps, and DFT finished it. No distortion of lower symmetry was looked for, except any that an order of spins or orbitals brings, so the crystal may be unstable against one.", "The values with spin–orbit coupling rest on a further run, with no atom moved. All the others leave it out.", "The hull is built from a list of measured and predicted phases of these elements, in the same method. Most of those were relaxed by a learned potential and then loosely by DFT, which in a few left the potential's cell as it was.", "In our tests the cohesive energies of 22 transition metals missed by 0.4 eV per atom on average, and a compound carries its elements' errors in proportion.", "The states at the Fermi level are averaged over about 0.1 eV.", "A label such as Ni1 counts that element's sites, in the structure's order.", "The formation energy is relative to ferromagnetic fcc Ni and rhombohedral Sb.", "A real form can lie above another if it is made at high pressure or temperature. DFT can also misrank two forms, as r²SCAN puts rutile above anatase, and hcp Co above bcc."], "structure": {"origin_choice": 2, "cell": {"a": 4.244, "b": 5.274, "c": 4.479}, "sites": [["Ni", "2a", 0.25, 0.25, 0.1844], ["Ni", "4e", 0.25, 0.0005, 0.6727], ["Sb", "2b", 0.25, 0.75, 0.1787]], "relaxed_in": "r²SCAN", "before_relaxation": {"source": "a measured one from the Crystallography Open Database", "space_group": "Pmmn", "origin_choice": 2, "cell": {"a": 4.301, "b": 5.35, "c": 4.526}, "sites": [["Ni", "2a", 0.25, 0.25, 0.17], ["Ni", "4e", 0.25, 0, 0.667], ["Sb", "2b", 0.25, 0.75, 0.17]]}}, "values": {"formation_energy_eV_per_atom": -0.1, "energy_above_hull_meV_per_atom": 27, "cohesive_energy_eV_per_atom": 4.23, "band_gap_eV": 0.0, "states_at_fermi_level_per_eV_per_atom": 0.7, "unenhanced_sommerfeld_coefficient_mJ_per_K2_per_mol_of_atoms": 1.65, "density_g_per_cm3": 9.87, "volume_Å3_per_atom": 12.53, "magnetic_order": "none", "formation_energy_with_spin_orbit_eV_per_atom": -0.096, "band_gap_with_spin_orbit_eV": 0.0, "states_at_fermi_level_with_spin_orbit_per_eV_per_atom": 0.7, "dimensions_of_bonding": 3, "is_polar": false, "nearest_neighbours_Å": {"Ni–Ni": 2.55, "Ni–Sb": 2.58}, "neighbours": {"Ni1": "8 Ni (2 at 2.55, 4 at 2.58 and 2 at 2.64 Å) and 4 Sb (2 at 2.64 and 2 at 2.67 Å) [anticuboctahedron]", "Ni2": "8 Ni at 2.55 to 2.64 Å and 4 Sb (3 at 2.58 and 1 at 2.62 Å) [anticuboctahedron]", "Sb": "12 Ni at 2.58 to 2.67 Å [anticuboctahedron]"}, "shortest_distances_of_other_pairs_Å": {"Sb–Sb": 3.74}, "lowest_mixture_of_other_formulas": [{"formula": "NiSb", "space_group": "P6_3/mmc", "share_of_atoms": 0.5, "formation_energy_eV_per_atom": -0.255, "structure_is_from": "the Materials Project"}, {"formula": "Ni", "share_of_atoms": 0.5}], "energy_above_that_mixture_meV_per_atom": 27}, "measured": ["Measured at an unlisted temperature: a = 4.301 Å, b = 5.350 Å and c = 4.526 Å (Zeitschrift für Metallkunde 50, 442, 1959; COD 1537947). The relaxed volume is 3.7% smaller. In the measured cell, the relaxed fractional coordinates put every atom within 0.07 Å of its measured place.", "Measured: formation enthalpy -75.3 kJ/mol (δ).", "Measured: volume 13.02 Å³/atom (diffraction)."], "notes_on_the_results": {"notes": ["Another structure of this formula, one built by analogy with a form of Pt₃Sb, in space group I4/mmm, lies 7 meV per atom below the crystal. That structure has a formation energy of −0.107 eV per atom and 12.6 Å³ per atom, and is listed with 8 atoms in its primitive cell. On its own mesh of k-points, that structure's gap is zero in r²SCAN (a full calculation may find another magnetic order, and a gap that differs by about 1 eV).", "The relaxed crystal is itself among the listed phases, one from the Materials Project, and the Materials Project or the COD lists a sample in its space group.", "No lower state came from starting with parallel or opposed spins."]}, "run_times": {"relaxation_and_ground_state": ["r²SCAN single point, 11 runs (8 atoms): from 9 s (336 k-points, light settings) to 35 s (336 k-points, spin-polarised, light settings) on 4 vCPUs (AMD EPYC), summing to 3.8 min.", "r²SCAN single point (16 atoms, 168 k-points, spin-polarised, light settings): 9 s on 16 vCPUs (AMD EPYC).", "r²SCAN relaxation (8 atoms, 360 k-points, 6 steps): 10 s on 16 vCPUs (AMD EPYC).", "r²SCAN single point with band energies (8 atoms, 480 k-points, bands at 360 k-points): 11 s on 16 vCPUs (AMD EPYC).", "r²SCAN single point with density of states (8 atoms, 216 k-points, 1,728-point k-mesh for the density of states): 19 s on 4 vCPUs (AMD EPYC).", "r²SCAN+SOC single point with density of states (8 atoms, 216 k-points, 1,728-point k-mesh for the density of states): 28 s on 16 vCPUs (AMD EPYC).", "Together these used 32 vCPU-minutes."]}}